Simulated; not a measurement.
{"material": "amorphous Si₂Tb₂O₇ on GaN", "family": "amorphous insulators on GaN and silicon carbide", "design": {"channel": "GaN", "host": "Si", "guest": "Tb", "share": 0.5, "nitrogen": 0}, "what": "band alignment of amorphous Si₂Tb₂O₇ on GaN(0001)", "method": "The line-up is the mean of 10 stacks in r²SCAN, and the insulator's edges are the median of 6 vibrating cells in dielectric-dependent PBE0. All were quenched with the learned potential PET-MAD. The channel's edges are HSE06's, with spin–orbit coupling. The code is our DFT code, but for the channel's lattice and spin–orbit shift and the permittivity, which are VASP's. The interfaces are abrupt, with no interlayer. A stack has a gap if r²SCAN gives it over 0.3 eV at its one k-point. The others are averaged in, and the barriers are unsound if they are the majority. The optical permittivity is from r²SCAN in VASP.", "check_against_measurements": {"summary": "Barriers for holes were compared with 18 photoemission values from three groups, mostly of simple oxides on GaN. A change of insulator within one group's values was 0.63 eV off, against 1.03 eV for predicting no change, but among the metal oxides alone it was hardly better than predicting no change. Barriers for electrons failed the same check (1.6 eV off, no better than no change), and oxynitrides, the interface's own dipole and the other properties are unchecked.", "properties": {"barrier for holes": {"bar": "missed, with an error in a change of 0.63 eV, where 0.5 was allowed and predicting no change gives 1.03", "least_change_taken_as_resolved": "0.65 eV"}}, "failed": {"barrier for electrons": "an error in a change of 1.63 eV, against a bar of 0.50 and 1.60 for predicting no change"}}, "known_limit": "Against 12 measured cases on GaN and SiC, ten of this method's conduction edges were within about 0.8 eV, as often high as low. MgO's was about 3 eV too low, and that of an oxide of Al and Ti 1.5 eV too high. So a change in the barrier for electrons between insulators was no better than predicting none. Where our DFT code holds a lanthanide's 4f shell in the core, it uses pslibrary's PAW files with an added f projector. That projector was set by agreement with VASP, so a repeat in VASP isn't wholly independent.", "caveats": ["The learned potential treated Tb as Y. DFT has Tb with its 4f shell in the core, so the edges leave out any 4f levels.", "By our own rule, a cell is partly crystallised if its cations' strongest Bragg peak is over half a perfect crystal's. Glassy ones have 0.15 to 0.4 of it, and some lie between.", "The hybrid's gaps of these glasses can miss those of real films by about 2 eV either way. Silica's is 9.9 eV against a measured 8.9 (Afanas'ev and Stesmans, 2000), and MgO's barriers on GaN are 2.3 eV for holes and 0.1 for electrons, against a measured 1.2 and 2.8 (Supardan and colleagues, 2019)."], "against_photoemission": "This very pair wasn't compared. In the check's SiO₂ on GaN, the barrier for holes is within 0.1 eV of the median of 2 series of measurements (whose values span 1.2 eV). This design may miss by another amount.", "percent_of_stacks_with_a_gap": 100.0, "channel_gap_ev": 3.154, "values": {"electron_barrier_ev": 2.979, "hole_barrier_ev": 1.109, "insulator_gap_ev": 7.242, "density_g_cm3": 5.251, "optical_permittivity": 2.98}, "standard_errors_of_sampling": {"electron_barrier_ev": 0.163, "hole_barrier_ev": 0.143, "insulator_gap_ev": 0.114, "density_g_cm3": 0.046, "optical_permittivity": 0.019}, "partly_crystallised_but_counted_with_the_rest": {"stacks": "0 of 10", "cells_of_the_glass": "0 of 6"}, "definitions": "The barrier for holes is the channel's valence edge less the insulator's, and that for electrons is the insulator's conduction edge less the channel's. By our own rule, the glass's valence edge passes over one filled level for every 20 anions, which in oxides usually puts it 0.2 to 0.7 eV under the highest, and with nitrogen can put it further. Its conduction edge passes over up to as many empty levels that are spread over fewer than ten atoms.", "run_times": ["r²SCAN and HSE06 on the channel's crystal in our DFT code (4 atoms): 11 s on 16 vCPUs (Intel Xeon).", "melt, quench and vibrations of the glass with PET-MAD, 6 runs (110 atoms): 1,655 to 3,302 s each on 4 vCPUs (AMD EPYC).", "r²SCAN relaxation of the glass in our DFT code, 6 runs (110 atoms): 213 to 869 s each on 16 vCPUs (AMD EPYC, Intel Xeon).", "levels of the glass in our DFT code, once with HSE06 and twice with dielectric-dependent PBE0, 6 runs (110 atoms): 219 to 631 s each on 16 vCPUs (AMD EPYC, Intel Xeon).", "melt and quench of the insulator on the channel with PET-MAD, 10 runs (287 atoms): 1,121 to 1,557 s each on 16 vCPUs (AMD EPYC, Intel Xeon).", "r²SCAN relaxation of the stack in our DFT code, 10 runs (377 atoms): 394 to 1,197 s each on 16 vCPUs (Intel Xeon)."]}